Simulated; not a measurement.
{"conductor": "NiSi (MnP type)", "space_group": "Pnma", "boundary": "(111) twin boundary", "disorientation_deg": 83, "guest": "Ru in place of Ni", "series": ["The resistance that guests add to the (111) twin boundary of NiSi (MnP type)", "The resistance that Ru adds to conductors' grain boundaries"], "method": "Landauer transmission at zero bias between two semi-infinite perfect crystals, from plane-wave PAW DFT in our DFT code, in r²SCAN, PBEsol and LAK (the meta-GGA of Lebeda, Aschebrock and Kümmel), all on one structure. The junction's potential comes from a slab of 160 atoms, with about 15 Å or more of each crystal, k-points that span 38 Å or more, a Gaussian smearing of 0.1 eV and no search for lower electronic states. Each crystal's potential comes from a bulk run of its own. The plane waves fade out smoothly around 480 eV in r²SCAN, 360 eV in PBEsol and 570 eV in LAK. The conductance per area, G, is averaged over the electrons' energies at 300 K, with the atoms at rest, and is summed over 722 inequivalent k-points in r²SCAN, which the program refined. With G₁ and G₂ the perfect crystals' ballistic conductances, the specific resistance is 1/G − (1/G₁ + 1/G₂)/2, a formula that takes the arriving electrons' directions to be randomised. 1 fΩ m² is 10⁻¹⁵ Ω m². Those sizes and methods are of the cell with 2.63 guests per nm². The clean boundary has the same cutoffs, in its own repeat.", "structure_found_by": "The clean boundary is flat, ordered and at 0 K. 1,863 trials on interatomic potentials, ranked by the learned potential PET-MAD, proposed its forms, at the crystal's own composition. r²SCAN relaxed the best in a periodic bicrystal, whose boundaries are about 13 Å apart, and this is the lowest that ended soundly, or the simplest that ties with it. It was then set between two perfect crystals at r²SCAN's lattice, which were held at the offset of that bicrystal's grains, and r²SCAN relaxed the 20 Å between them again, in a slab with about 7 Å or more of each. At 0.88 guests per nm², a learned potential proposed the guest's sites, r²SCAN relaxed 6 of them, and the lowest sound one was taken. Each denser cell starts from that site in a smaller repeat, with no new search, so it needn't be the lowest form at its coverage, and whether it would form wasn't calculated. Every cell was relaxed as a bicrystal with guests at one of its two boundaries, whose grains could part and slide, and then between perfect crystals as the clean one was. The guests are an ordered array, and not a random one. The dilute guest had no moment over 0.1 μB, so no cell has spin.", "tests": "On 15 ordered grain boundaries in 11 conductors, 25 Å of each crystal in the slab changed the resistance by at most 0.5%. Relaxing a region about 10 Å thicker around each of those boundaries changed its resistance by at most 2%. As a second code, SIESTA with TBtrans repeated 200 of our smaller ordered boundaries in PBEsol, on the same structures and by the same formula. Of those, 95 had a guest, and 183 were drawn at random. It gave no result on 2 more. Our DFT code's whole resistance differed from SIESTA's by a median 1.3%, and by at most 20%. In seven null tests, in which the guest was the host's own atom in a shaken supercell, the resistance came within 1.5% of the clean boundary's, and our margin for a real change is twice that. Without the refined run, what the guests add in the main method moved by a median 0.2% of the clean boundary's resistance, and by at most 3%, in 51 cells of 19 cases. A null test at copper's coherent twin was then 3.6% off, so without that run the margin is 7% at a boundary that reflects under a tenth.", "lab_check": "We found no usable measurement of what a known amount of an impurity adds to a boundary's resistance. On elemental metals' clean boundaries this method missed its lab check, as in earlier studies, since real polycrystals resisted up to several times as much.", "the_dilute_site": {"about": "In r²SCAN, PBEsol and RPBE, on r²SCAN's structures, scaled to each method's lattice, at a fixed length and at 0 K. A negative energy favours the boundary over the guest's lowest such site in the bulk. In 20 tests, twice the area moved such an energy by about 0.04 eV on average (3 to 6% of the mean size), and by 0.2 eV at most. The lab check above isn't of these energies.", "sort": "in place of Ni", "distance_from_the_boundary's_plane_A": 0.0, "segregation_energy_eV": {"r²SCAN": -0.33, "PBEsol": -0.35, "RPBE": -0.24}}, "by_coverage": [{"guests_per_nm2": 0.88, "guests'_spacing_along_their_rows_and_between_those_A": [10.1, 11.3], "doubts": ["Some of these results are doubtful; see the notes after them."], "results": {"r²SCAN": {"specific_resistance_fOhm_m2": 1.61, "conductance_per_fOhm_m2": 0.3079, "perfect_crystal's_ballistic_conductance_per_fOhm_m2": 0.612, "percent_of_channels_reflected": 49.7, "program's_estimate_of_the_k_sum's_error_in_the_conductance_percent": 0.7}, "PBEsol": {"specific_resistance_fOhm_m2": 1.54, "conductance_per_fOhm_m2": 0.3174, "perfect_crystal's_ballistic_conductance_per_fOhm_m2": 0.621, "percent_of_channels_reflected": 48.9, "program's_estimate_of_the_k_sum's_error_in_the_conductance_percent": 0.7}, "LAK": {"specific_resistance_fOhm_m2": 1.67, "conductance_per_fOhm_m2": 0.3013, "perfect_crystal's_ballistic_conductance_per_fOhm_m2": 0.607, "percent_of_channels_reflected": 50.4, "program's_estimate_of_the_k_sum's_error_in_the_conductance_percent": 0.6}}, "clean_boundary's_specific_resistance_fOhm_m2": {"r²SCAN": 1.55, "PBEsol": 1.47, "LAK": 1.63}, "added_resistance_fOhm_m2": {"r²SCAN": 0.06, "PBEsol": 0.07, "LAK": 0.05}, "added_as_percent_of_the_clean": {"r²SCAN": 4, "PBEsol": 5, "LAK": 3}, "agreement": "The change is within our margin of 3% in some of the methods.", "in_r²SCAN": {"guest's_neighbours_within_1.25_times_its_shortest_bonds_A": {"Si": [2.4, 2.4, 2.4, 2.4, 2.56, 2.56], "Ni": [2.77, 2.81, 2.81, 2.89, 2.9]}, "widening_over_the_clean_boundary_A": 0.0, "grains'_slide_from_the_start_A": 0.0, "largest_change_in_a_distance_under_3.5_A_from_the_start_A": 0.03, "guest's_Bader_charge_e": "left out, as the program doubted its basins"}, "notes_on_the_results": {"doubts": ["In r²SCAN and PBEsol and LAK this cell or the clean one lacks the second, refined self-consistent run, so their difference is less sure."]}}, {"guests_per_nm2": 2.63, "guests'_spacing_along_their_rows_and_between_those_A": [6.1, 6.2], "doubts": ["Some of these results are doubtful; see the notes after them."], "results": {"r²SCAN": {"specific_resistance_fOhm_m2": 1.54, "conductance_per_fOhm_m2": 0.3146, "perfect_crystal's_ballistic_conductance_per_fOhm_m2": 0.612, "percent_of_channels_reflected": 48.6, "program's_estimate_of_the_k_sum's_error_in_the_conductance_percent": 0.6}, "PBEsol": {"specific_resistance_fOhm_m2": 1.5, "conductance_per_fOhm_m2": 0.3219, "perfect_crystal's_ballistic_conductance_per_fOhm_m2": 0.621, "percent_of_channels_reflected": 48.2, "program's_estimate_of_the_k_sum's_error_in_the_conductance_percent": 0.6}, "LAK": {"specific_resistance_fOhm_m2": 1.57, "conductance_per_fOhm_m2": 0.3106, "perfect_crystal's_ballistic_conductance_per_fOhm_m2": 0.607, "percent_of_channels_reflected": 48.8, "program's_estimate_of_the_k_sum's_error_in_the_conductance_percent": 0.6}}, "clean_boundary's_specific_resistance_fOhm_m2": {"r²SCAN": 1.55, "PBEsol": 1.47, "LAK": 1.63}, "added_resistance_fOhm_m2": {"r²SCAN": -0.01, "PBEsol": 0.03, "LAK": -0.05}, "added_as_percent_of_the_clean": {"r²SCAN": -1, "PBEsol": 2, "LAK": -3}, "agreement": "The change is within our margin of 3% in some of the methods.", "in_r²SCAN": {"guest's_neighbours_within_1.25_times_its_shortest_bonds_A": {"Si": [2.39, 2.39, 2.4, 2.4, 2.54, 2.54], "Ni": [2.73, 2.83, 2.83, 2.9, 2.9]}, "widening_over_the_clean_boundary_A": 0.01, "grains'_slide_from_the_start_A": 0.0, "largest_change_in_a_distance_under_3.5_A_from_the_start_A": 0.07, "guest's_Bader_charge_e": -0.76}, "notes_on_the_results": {"doubts": ["In r²SCAN and PBEsol and LAK this cell or the clean one lacks the second, refined self-consistent run, so their difference is less sure."]}}], "the_boundary": {"about": "In r²SCAN, for the clean boundary in the periodic bicrystal. A bond joins unlike atoms within 2.94 Å. An atom is disturbed if its neighbours lie, as a root mean square, over a tenth of the shortest bond from their places in either grain.", "lattice_constants_A": [5.111, 3.345, 5.569], "energy_J_m2": 0.748, "excess_volume_A3_per_A2": 0.21, "repeat's_area_A2": 38.1, "the_boundary's_plane_is": "a mirror", "disturbed_atoms_per_nm2": 36.8, "net_bonds_missing_per_nm2": 10.5, "shortest_distances_A": {"bicrystal": {"Ni–Ni": 2.59, "Ni–Si": 2.23, "Si–Si": 2.27}, "bulk": {"Ni–Ni": 2.64, "Ni–Si": 2.26, "Si–Si": 2.65}}}, "structure_at_2.63_guests_per_nm2": {"guest's_place_among_the_atoms_between_counted_from_0": 32, "repeat_in_the_plane_A": [[6.1081, 0.0, 0.0], [-1.8314, 6.2326, 0.0]], "lower_crystal": {"fills_the_heights_below_A": 2.602, "vectors_A": [[6.1081, 0.0, 0.0], [-1.8314, 6.2326, 0.0], [-1.8314, 1.2567, 2.5006]], "atoms_A": [["Ni", -0.731, -0.013, 2.468], ["Ni", 0.426, 3.712, 3.68], ["Ni", 2.565, 3.732, 5.236], ["Ni", 1.408, 0.007, 4.024], ["Si", 0.001, 3.215, 1.382], ["Si", -0.306, 1.534, 4.239], ["Si", 1.833, 0.504, 6.323], ["Si", 2.139, 2.185, 3.466]]}, "atoms_between_A": [["Ni", 4.395, 2.472, 2.732], ["Si", 2.141, 2.18, 3.468], ["Ni", 0.429, 3.707, 3.681], ["Si", 1.834, 5.476, 3.822], ["Si", 4.279, 4.467, 3.877], ["Ni", 1.41, 0.003, 4.026], ["Si", -0.307, 1.529, 4.234], ["Ni", 3.545, 1.239, 4.976], ["Ni", 2.569, 3.727, 5.242], ["Si", 0.311, 3.424, 5.962], ["Ni", -1.399, 4.954, 6.171], ["Si", 1.835, 0.489, 6.325], ["Si", 2.458, 5.724, 6.389], ["Ni", 5.688, 1.253, 6.521], ["Si", 3.976, 2.781, 6.748], ["Ni", 1.717, 2.481, 7.47], ["Ni", 0.741, 4.972, 7.711], ["Si", 4.589, 4.684, 8.462], ["Ni", 2.868, 6.207, 8.704], ["Si", 0.002, 1.715, 8.815], ["Si", 2.467, 0.737, 8.899], ["Ni", 3.862, 2.521, 9.035], ["Si", 2.148, 4.038, 9.208], ["Ni", -0.11, 3.697, 9.935], ["Ni", -1.092, 6.216, 10.221], ["Si", 2.783, 5.895, 11.057], ["Ni", 2.874, 1.189, 11.151], ["Si", 0.645, 1.959, 11.396], ["Si", 4.32, 2.973, 11.398], ["Ni", 2.085, 3.679, 11.421], ["Si", 0.388, 5.228, 11.567], ["Ni", 5.036, 1.261, 12.717], ["Ru", 4.241, 4.967, 12.717], ["Si", 0.388, 5.228, 13.866], ["Ni", 2.085, 3.679, 14.013], ["Si", 4.32, 2.973, 14.036], ["Si", 0.645, 1.959, 14.037], ["Ni", 2.874, 1.189, 14.282], ["Si", 2.783, 5.895, 14.377], ["Ni", -1.092, 6.216, 15.213], ["Ni", -0.11, 3.697, 15.499], ["Si", 2.148, 4.038, 16.226], ["Ni", 3.862, 2.521, 16.399], ["Si", 2.467, 0.737, 16.535], ["Si", 0.002, 1.715, 16.619], ["Ni", 2.868, 6.207, 16.729], ["Si", 4.589, 4.684, 16.972], ["Ni", 0.741, 4.972, 17.722], ["Ni", 1.717, 2.481, 17.963], ["Si", 3.976, 2.781, 18.686], ["Ni", 5.688, 1.253, 18.913], ["Si", 2.458, 5.724, 19.044], ["Si", 1.835, 0.489, 19.109], ["Ni", -1.399, 4.954, 19.263], ["Si", 0.311, 3.424, 19.472], ["Ni", 2.569, 3.727, 20.191], ["Ni", 3.545, 1.239, 20.458], ["Si", -0.307, 1.529, 21.199], ["Ni", 1.41, 0.003, 21.408], ["Si", 4.279, 4.467, 21.557], ["Si", 1.834, 5.476, 21.612], ["Ni", 0.429, 3.707, 21.753], ["Si", 2.141, 2.18, 21.965], ["Ni", 4.395, 2.472, 22.701]], "upper_crystal": {"fills_the_heights_above_A": 22.832, "vectors_A": [[-6.1081, 0.0, 0.0], [1.8314, -6.2326, 0.0], [1.8314, -1.2567, 2.5006]], "atoms_A": [["Ni", 5.01, 6.245, 15.196], ["Ni", 3.853, 2.52, 16.408], ["Ni", 1.715, 2.5, 17.964], ["Ni", 2.872, 6.225, 16.752], ["Si", 4.278, 3.017, 14.11], ["Si", 4.585, 4.698, 16.967], ["Si", 2.447, 5.728, 19.05], ["Si", 2.14, 4.047, 16.194]]}}, "run_times": ["r²SCAN relaxation between two leads, in our DFT code (110 atoms): 18 s on one H200.", "r²SCAN relaxation of a bicrystal and its third vector, in our DFT code, 2 runs (80 to 240 atoms): 11 to 18 s each on one H100.", "r²SCAN relaxation of a bicrystal and its third vector, in our DFT code, 2 runs (80 to 240 atoms): 52 to 70 s each on 32 vCPUs (AMD EPYC, AMD EPYC 9755).", "r²SCAN relaxation between two leads, in our DFT code, 2 runs (110 to 330 atoms): 15 to 37 s each on one H100.", "r²SCAN transmission in our DFT code (480 atoms): 650 s on one H100.", "PBEsol transmission in our DFT code (480 atoms): 427 s on one H100.", "LAK transmission in our DFT code (480 atoms): 1,558 s on one H100.", "r²SCAN transmission in our DFT code, 2 runs (160 atoms): 1,984 to 2,937 s each on 32 vCPUs (AMD EPYC 9755, Intel Xeon).", "PBEsol transmission in our DFT code, 2 runs (160 atoms): 1,133 to 1,942 s each on 32 vCPUs (Intel Xeon, Intel Xeon 6975P-C).", "LAK transmission in our DFT code, 2 runs (160 atoms): 2,557 to 3,006 s each on 32 vCPUs (AMD EPYC, AMD EPYC 9755)."]}